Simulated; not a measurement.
{"formula": "Pt2GaSi2", "space_group": "P6_3/mmc", "property": "optical response and colour of a metal", "method": {"name": "r²SCAN", "program": "dft", "known_error": "In our tests on 21 metals, its reflectance near 633 nm missed the measured one by 4 percentage points in the median, but by 19 to 28 in copper, TiN and AuAl₂, and in an earlier test by 38 in VN."}, "notes": ["The spectrum is that of independent particles, without local fields or spin–orbit coupling. The free electrons' damping isn't calculated, but taken as 0.1 eV. The transitions between bands are smeared by 0.1 eV, and their lifetimes, which would smooth peaks and dips, are left out.", "A reflectance is a flat surface's at normal incidence, and the colour is that of its mirror reflection in daylight. They and ε are means over polarisations. The film is free-standing and has that mean ε, and the sunlight is AM1.5G. The sphere is far smaller than the wavelength, and a value for a range is a mean over photon energy. The dip is the lowest clear local minimum from 390 to 750 nm, and its place is only rough.", "The lowest plasmon is taken as the first energy at which ε₁ rises through zero with an ε₂ under 2, or under 5 if that zero is sharp. The strongest peak of energy loss can lie far higher. Over 8 eV ε₁ often grazes zero, so the plasmon can be many eV wide, and another zero could have counted. Its energy hasn't been tested against measurement."], "values": {"unscreened_plasma_energy_of_free_electrons_eV": 6.39, "least_unscreened_plasma_energy_over_polarisations_eV": 4.43, "polarisation_of_plasmon_and_onset": "across c", "lowest_plasmon_eV": 18.58, "interband_onset_eV": null, "reflectance_percent": {"450 nm": 43, "550 nm": 41, "633 nm": 44, "650 nm": 48}, "permittivity_at_633_nm": {"ε1": -1.9, "ε2": 9.4}, "dip_in_reflectance": {"wavelength_nm": 520, "reflectance_percent": 38}, "interband_ε2": {"0.5 eV": 47, "0.75 eV": 34, "1 eV": 25, "1.25 eV": 21, "1.5 eV": 13, "2 eV": 9.5, "3 eV": 11, "5 eV": 7.3}, "plasmonic_quality_−ε1/ε2_at_633_nm": 0.2, "colour_CIELAB": {"L*": 71, "a*": 5, "b*": -1, "C*": 5}, "sunlight_absorbed_by_an_opaque_piece_percent": 39, "daylight_through_a_10_nm_film_percent": 40, "width_of_hyperbolic_range_eV": 0.0, "absorption_of_a_small_sphere_in_water_um2_per_um3": {"400 to 700 nm": 17, "700 to 1350 nm": 6.5}, "mean_interband_ε2_from_800_to_2500_nm": 27}, "structure": {"cell": {"a": 3.919, "c": 12.241}, "sites": [["Pt", "4f", "1/3", "2/3", 0.1343], ["Ga", "2b", 0, 0, 0.25], ["Si", "4f", "1/3", "2/3", 0.564]], "relaxed_in": "r²SCAN", "starting_structure": "a calculated one, made by putting other elements into a structure from the Materials Project or the Crystallography Open Database and relaxing it with the learned potential PET-OMat"}, "ground_state": {"method": "r²SCAN", "program": "dft", "energy_above_hull_meV_per_atom": 0, "magnetic_order": "none"}, "notes_on_the_results": {"notes": ["The free electrons' plasma energy is 6.39 eV (7.2 across c and 4.4 along c). The plasmon is given for light polarised across c, where the crystal conducts best. That polarisation's ε₁ first rises through zero at 2.35 eV, but with an ε₂ of 12 that is too damped to count as a plasmon. The lowest zero that is sharp, or has little loss, is the plasmon at 18.58 eV.", "Up to 8 eV, the mean ε₂ of the transitions between bands has local peaks of 47 at 0.6 eV and 17 at 3.7 eV. For light polarised across c, the ε₂ of the transitions between bands is already over 1 at 0.3 eV, the lowest energy that is looked at, so no onset is given. A clear window, in which it stays under 1 just above the plasmon, is looked for only where the plasmon lies under 5 eV.", "At 633 nm, by axis, ε is −3.4 + 11i across c and 1.1 + 5.5i along c. Depending on the polarisation, it reflects 51% across c and 29% along c, a contrast of 23 points by the unrounded values.", "Between 0.5 and 5 eV, a small sphere of it in water absorbs with its most prominent peak at 1.89 eV, where its cross-section for each volume is 22 μm² per μm³ and ε is −0.38 + 5.9i for the polarisation that absorbs most. By 5 eV that cross-section has risen further, to 69. The sphere's plasmon needs ε₁ near −3.5 and a small ε₂.", "From 5.38 eV to 7.00 eV, ε₁ is negative for one polarisation and positive for another, and that is the widest of several such stretches. But to count as hyperbolic it has to be larger in size than ε₂ in both, and no such range is 0.05 eV wide. Within that stretch it comes nearest at 6.68 eV, where ε is 0.94 + 6.2i across c and −1.1 + 6.0i along c."]}, "run_times": {"this_property": ["r²SCAN single point with independent-particle optics (10 atoms, 484 k-points, 69 empty bands): 12 min on 4 vCPUs (AMD EPYC)."]}}